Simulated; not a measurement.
{"formula": "Ir4PdGa5", "space_group": "P4/mmm", "property": "Bader charges", "method": {"name": "r²SCAN, with Bader's analysis of the density", "program": "our DFT code", "known_error": "In our tests on over 100 crystals, our DFT code's and VASP's mean charges of an element differed by 0.01 e in the median, and by about 0.3 e at most, in perchlorates, where our DFT code's match a calculation with all the electrons."}, "notes": ["Sites are numbered by element in the order of the structure's list, and are given only where an element's atoms differ by 0.05 e or more.", "A Bader charge is not an oxidation state: in a salt it's usually smaller, and in an alloy it also counts how the atoms share the space.", "Our own script averages the atoms' charges, and gives any maximum of the density on a bond between two like atoms of a non-metal or metalloid to those atoms.", "Electrons between the atoms, as in an electride, count as an atom's unless the density has a maximum there.", "The values leave out spin–orbit coupling."], "values": {"mean_charges_e": {"Ir": -0.9, "Pd": -0.5, "Ga": 0.82}, "charges_of_unlike_sites_e": {"Ga1": 0.88, "Ga2": 0.73, "Ga3": 0.87}, "mean_basin_volumes_Å3": {"Ir": 18.0, "Pd": 16.7, "Ga": 10.3}}, "structure": {"cell": {"a": 2.93, "c": 16.338}, "sites": [["Ir", "2g", 0, 0, 0.2039], ["Ir", "2g", 0, 0, 0.4019], ["Pd", "1a", 0, 0, 0], ["Ga", "1d", 0.5, 0.5, 0.5], ["Ga", "2h", 0.5, 0.5, 0.1056], ["Ga", "2h", 0.5, 0.5, 0.3033]], "relaxed_in": "r²SCAN", "starting_structure": "a calculated one from the Alexandria database"}, "ground_state": {"method": "r²SCAN", "program": "our DFT code", "energy_above_hull_meV_per_atom": 23, "magnetic_order": "none"}, "run_times": {"this_property": ["Our DFT code, r²SCAN single point with Bader charges (10 atoms, 676 k-points): 29 s on 4 vCPUs (AMD EPYC)."]}}